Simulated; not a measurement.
{"formula": "BiGaTe", "space_group": "Cm", "property": "point defect", "of": {"defect": "Se on Te's site", "site": ["Te", "2a", 0.7798, 0, 0.2101]}, "method": {"name": "r²SCAN+rVV10 supercell at one k-point, searched from several starting structures in PBEsol, corrected for its size, and set against HSE06's band edges", "program": "VASP 6.6.1, with our DFT code for the band edges and the permittivity, and pydefect 0.10.1 for the correction"}, "notes": ["Charges from +2 to −2 were calculated, in a supercell of 48 atoms whose images lie 10.8 Å apart. There, at one mean-value k-point, away from Γ, VASP relaxed 16 defect structures with PBEsol, and then, with r²SCAN+rVV10, the best at each charge that the defect held. A relaxation stops, often at its first step in the second functional, once it is predicted to gain under 4 meV more in the first or 8 meV in the second, and that gain is counted. One that runs out of steps may have up to 50 meV left. The size correction (after Kumagai and Oba) uses a static permittivity of 9.5 to 13.8 by axis. Of two sites it is on the one that is lowest at a charge of 0, by 0.01 eV in PBEsol. Its other charges were started only there, and on another site its levels may differ.", "An electron that might trap itself beside it wasn't sought. Only the nearest neighbours are listed, so longer bonds may be left out.", "The remaining notes are on the crystal's structure and ground state.", "The ground state's two gaps alone don't show whether spin–orbit coupling has inverted the bands.", "Without spin–orbit coupling, the gap in r²SCAN+rVV10 of a compound of Pb, Bi or Po can be far wider than the real one, as it is in PbTe and Bi₂Te₃.", "With spin–orbit coupling a gap in r²SCAN+rVV10 is usually too narrow, unless the bands are inverted, so it needn't be nearer the real one than the gap without."], "caution": "Some of these results are doubtful; see the notes after them.", "structure": {"cell": {"a": 16.307, "b": 4.151, "c": 6.856, "beta": 115.49}, "sites": [["Bi", "2a", 0, 0, 0], ["Bi", "2a", 0.4931, 0, 0.678], ["Ga", "2a", 0.1836, 0, 0.2512], ["Ga", "2a", 0.674, 0, 0.7872], ["Te", "2a", 0.2502, 0, 0.6809], ["Te", "2a", 0.7798, 0, 0.2101]], "relaxed_in": "r²SCAN+rVV10", "starting_structure": "a calculated one from the Alexandria database"}, "values": {"host_band_gap_eV": 1.5, "stable_charges": [0], "transition_levels": [], "formation_energy_with_fermi_level_at_valence_band_top_eV": {"0": 0.07}, "formation_energy_with_fermi_level_in_mid_gap_eV": 0.07, "growth_for_these_energies": {"favours_the_defect": "most", "chemical_potentials_from_elements_at_0_K_eV": {"Se": -0.99, "Te": -0.47}, "in_equilibrium_with": ["the phases into which the crystal would decompose, in its place", "solid GaTe from the Materials Project", "solid GaSe from the Materials Project"]}}, "ground_state": {"method": "r²SCAN+rVV10", "program": "our DFT code", "energy_above_hull_meV_per_atom": 52, "magnetic_order": "none"}, "notes_on_the_results": {"notes": ["Aligned by the mean electrostatic potential, HSE06's valence-band top lies 0.13 eV below r²SCAN+rVV10's, and its conduction-band bottom 0.20 eV above r²SCAN+rVV10's, whose gap is 1.16 eV with the supercell's settings. These values leave out spin–orbit coupling, which narrows the ground state's gap by 0.59 eV. Unless it is said below, a deep level stays put while those edges move, so its depth changes by that edge's shift.", "The defect is neutral at every Fermi level, with no level in the gap.", "At a charge of 0, it has 3 Ga at 2.49 to 2.52 Å, where Te had 3 Ga at 2.66 to 2.69 Å.", "These energies put the crystal 52 meV per atom above its competing phases of other formulas, so it is taken as level with them, which narrows the chemical potentials' range or fixes them.", "No growth is in equilibrium with so unstable a crystal. Its own atoms' chemical potentials are on average 0.05 eV higher than those that are used, and one element's may be many times that, which would shift the formation energies, but not the levels."], "on_the_method": {"known_error": "This sort of defect wasn't checked systematically, but donors' levels deeper than 0.1 eV were 0.4 eV from measured ones on average, and anion vacancies' 0.6 eV; formation energies were 0.5 eV off for Schottky and Frenkel pairs, nearly all in halides, and a like calculation of neutral oxygen vacancies was 0.8 eV off."}}, "run_times": {"this_property": ["Our DFT code, r²SCAN single point, 2 runs (6 atoms): 8 s (48 k-points) and 18 s (200 k-points) on 4 vCPUs (AMD EPYC).", "Our DFT code, r²SCAN single point with band energies, 5 runs (6 atoms): from 10 s (48 k-points, bands at 11 k-points) to 24 s (135 k-points, bands at 4 k-points) on 4 vCPUs, summing to 90 s.", "Our DFT code, HSE06 single point with band energies (6 atoms, 80 k-points, bands at 5 k-points): 3.4 min on 16 vCPUs (Intel Xeon).", "Our DFT code, r²SCAN DFPT Γ-point phonons, permittivity and Born charges with their ground state (6 atoms, 135 k-points, 525-point k-mesh for the density and further k-points of its own for the field's response): 2.6 min on 16 vCPUs (Intel Xeon).", "pydefect, finite-size charge corrections, 12 runs: 2 s each on 4 vCPUs (Intel Xeon), summing to 24 s.", "Its runs, timed or not, include those on the perfect crystal, and any on an element, but not those behind its hull of competing phases."]}}